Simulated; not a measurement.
{"formula": "TiSn2O4", "space_group": "P4_2/mbc", "property": "infrared spectrum", "method": {"name": "r²SCAN, from the harmonic vibrations at Γ and the Born charges", "program": "dft", "known_error": "In our tests of r²SCAN on 200 measured infrared and Raman lines of 41 crystals, half of the frequencies were within 1.6% and nine in ten within 7%, soft ones worst, but no intensity was compared with a measurement."}, "notes": ["By symmetry, the optical modes are 5A1g + 7B1g + 5B2g + 9Eg, seen in Raman spectra alone; 4A2u + 12Eu, seen in infrared spectra alone; and 3A1u + 7A2g + 5B1u + 3B2u, seen in neither.", "The lines are at their harmonic, transverse frequencies. Stability away from Γ wasn't calculated. Only some are described one by one, mostly the strongest. Intensities are areas, averaged over directions and for a mole of the formula as it's written. A relative one has the largest as 100, and is null where symmetry forbids the line. Brackets give the direction of the field that is absorbed. Only the main shares of the kinetic energy are given. A line with no motion named may still stretch bonds.", "The values leave out spin–orbit coupling.", "The remaining notes are on the crystal's structure and ground state.", "The gap in r²SCAN is typically 20 to 30% too narrow, by our tests."], "structure": {"cell": {"a": 8.533, "c": 5.923}, "sites": [["Ti", "4d", 0, 0.5, 0.25], ["Sn", "8h", 0.148, 0.1633, 0], ["O", "8g", 0.3366, 0.8366, 0.25], ["O", "8h", 0.0979, 0.6192, 0]], "relaxed_in": "r²SCAN", "starting_structure": "a calculated one from the Materials Project"}, "values": {"infrared_active_lines": 16, "strongest_line_cm-1": 405, "its_intensity_km_per_mol": 3267, "total_intensity_km_per_mol": 9764, "highest_polar_longitudinal_frequency_cm-1": 645, "lines": [{"frequency_cm-1": 36, "symmetry": "B1u", "relative_intensity": null, "raman_active": false, "kinetic_energy": "Ti 87%", "motion": "stretches Ti–O"}, {"frequency_cm-1": 52, "symmetry": "A2u (∥ c)", "relative_intensity": 39, "raman_active": false, "kinetic_energy": "Ti 86%", "motion": "stretches Ti–O"}, {"frequency_cm-1": 153, "symmetry": "A2u (∥ c)", "relative_intensity": 28, "raman_active": false, "kinetic_energy": "O 86%"}, {"frequency_cm-1": 231, "symmetry": "Eu (⊥ c)", "relative_intensity": 27, "raman_active": false, "kinetic_energy": "O 50%, Sn 36%"}, {"frequency_cm-1": 246, "symmetry": "A2u (∥ c)", "relative_intensity": 24, "raman_active": false, "kinetic_energy": "O 97%"}, {"frequency_cm-1": 352, "symmetry": "Eu (⊥ c)", "relative_intensity": 13, "raman_active": false, "kinetic_energy": "O 88%"}, {"frequency_cm-1": 405, "symmetry": "Eu (⊥ c)", "relative_intensity": 100, "raman_active": false, "kinetic_energy": "Ti 60%, O 38%", "motion": "stretches Ti–O"}, {"frequency_cm-1": 508, "symmetry": "A2u (∥ c)", "relative_intensity": 24, "raman_active": false, "kinetic_energy": "O 96%", "motion": "stretches Sn–O"}, {"frequency_cm-1": 587, "symmetry": "Eu (⊥ c)", "relative_intensity": 16, "raman_active": false, "kinetic_energy": "O 95%", "motion": "stretches Sn–O"}, {"frequency_cm-1": 653, "symmetry": "B2g", "relative_intensity": null, "raman_active": true, "kinetic_energy": "O 98%", "motion": "stretches Ti–O and Sn–O"}], "all_absorbing_lines_cm-1": [52, 79, 95, 130, 153, 187, 231, 246, 294, 352, 405, 417, 458, 508, 541, 587], "their_relative_intensities": [39, 0, 4, 0, 28, 7, 27, 24, 2, 13, 100, 2, 11, 24, 0, 16]}, "ground_state": {"method": "r²SCAN", "program": "dft", "energy_above_hull_meV_per_atom": 22, "magnetic_order": "none"}, "notes_on_the_results": {"notes": ["The Born charges, as means over directions and each element's atoms, are 5.68 for Ti, 3.02 for Sn and −2.93 for O."]}, "run_times": {"this_property": ["r²SCAN DFPT Γ-point phonons, permittivity and Born charges with their ground state (28 atoms, 54 k-points, 360-point k-mesh for the field's response in a reduced basis): 17 min on 16 vCPUs (AMD EPYC)."]}}